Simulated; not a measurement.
{"formula": "La8IrPt2", "space_group": "C2/m", "property": "relaxed structure and formation energy", "method": {"name": "r²SCAN", "program": "our DFT code", "known_error": "On alloys and other crystals with few anions or none in our tests, it missed measured formation enthalpies by 0.05 eV per atom and volumes by 1.5% on average. Its competing phases and elements may have used any of our builds. Put on one zero, their energies agreed within 0.13 meV per atom in nine of ten, but about one magnetic run in fifty ended in another state."}, "notes": ["The values with spin–orbit coupling rest on a further run, with no atom moved and the spins started along c. All the others leave it out. In our tests on six compounds, our DFT code and VASP differed by 0.01 eV per atom on average in the coupling's effect on the formation energy.", "The hull is built from a list of measured and predicted phases of these elements, in the same method. Most of those were relaxed by a learned potential and then loosely by DFT, which in a few left the potential's cell as it was.", "In our tests the cohesive energies of 22 transition metals missed by 0.4 eV per atom on average, and a compound carries its elements' errors in proportion.", "The states at the Fermi level are averaged over about 0.1 eV.", "A label such as La1 counts that element's sites, in the structure's order.", "The formation energy is relative to double hcp La, fcc Ir and fcc Pt.", "Our list of phases has no other structure of this formula, so none was compared."], "caution": "Some of these results are doubtful; see the notes after them.", "structure": {"cell": {"a": 19.255, "b": 4.06, "c": 9.309, "beta": 93.82}, "sites": [["La", "4i", 0.0953, 0, 0.5348], ["La", "4i", 0.1534, 0, 0.9721], ["La", "4i", 0.2746, 0, 0.6657], ["La", "4i", 0.4921, 0, 0.7918], ["Ir", "2a", 0, 0, 0], ["Pt", "4i", 0.3344, 0, 0.264]], "relaxed_in": "r²SCAN", "before_relaxation": {"source": "a calculated one from the Alexandria database", "space_group": "C2/m", "cell": {"a": 19.131, "b": 4.09, "c": 9.144, "beta": 94.06}, "sites": [["La", "4i", 0.0968, 0, 0.534], ["La", "4i", 0.1542, 0, 0.9752], ["La", "4i", 0.2768, 0, 0.6636], ["La", "4i", 0.4938, 0, 0.789], ["Ir", "2a", 0, 0, 0], ["Pt", "4i", 0.3322, 0, 0.263]]}}, "values": {"formation_energy_eV_per_atom": -0.663, "energy_above_hull_meV_per_atom": 42, "cohesive_energy_eV_per_atom": 5.2, "band_gap_eV": 0.0, "states_at_fermi_level_per_eV_per_atom": 0.91, "unenhanced_sommerfeld_coefficient_mJ_per_K2_per_mol_of_atoms": 2.14, "density_g_per_cm3": 7.75, "volume_Å3_per_atom": 33.01, "magnetic_order": "ferromagnetic", "kind_of_order_is_decided_in_this_method": false, "net_moment_μB_per_formula_unit": 1.03, "formation_energy_with_spin_orbit_eV_per_atom": -0.647, "band_gap_with_spin_orbit_eV": 0.0, "states_at_fermi_level_with_spin_orbit_per_eV_per_atom": 0.93, "dimensions_of_bonding": 3, "is_polar": false, "nearest_neighbours_Å": {"La–Ir": 2.8, "La–Pt": 3.01}, "neighbours": {"La1": "2 Pt at 3.02 Å (84° apart) and 8 La at 3.58 to 3.94 Å", "La2": "1 Ir at 2.98 Å, 2 Pt at 3.01 Å and 12 La at 3.80 to 4.24 Å", "La3": "2 Pt at 3.02 Å (84° apart) and 6 La at 3.58 to 3.81 Å", "La4": "2 Ir at 2.80 Å (93° apart), 1 Pt at 3.41 Å and 9 La at 3.80 to 4.06 Å", "Ir": "6 La (4 at 2.80 and 2 at 2.98 Å) [octahedron]", "Pt": "7 La (2 at 3.01, 4 at 3.02 and 1 at 3.41 Å)"}, "lowest_mixture_of_other_formulas": [{"formula": "La7Pt3", "space_group": "P6_3mc", "share_of_atoms": 0.606, "formation_energy_eV_per_atom": -0.844, "structure_is_from": "the Materials Project"}, {"formula": "La3Ir", "space_group": "Pnma", "share_of_atoms": 0.364, "formation_energy_eV_per_atom": -0.535, "structure_is_from": "the Materials Project"}, {"formula": "La", "share_of_atoms": 0.03}], "energy_above_that_mixture_meV_per_atom": 42}, "notes_on_the_results": {"notes": ["DFT reaches this structure both by itself and after a learned potential has taken the relaxation's first steps. No distortion of lower symmetry was looked for, except any that an order of spins or orbitals brings, so the crystal may be unstable against one.", "The magnetic order is undecided, since a rougher run with opposed spins, which are slight within the atomic spheres, ended near or below parallel spins and wasn't followed up. DFT often gives a metal weak moments that the real one lacks, so this one's may not be real."]}, "run_times": {"relaxation_and_ground_state": ["The learned potential PET-MAD, first guess at the structure, which DFT may not use (11 atoms): 12 s on 4 vCPUs (AMD EPYC).", "Our DFT code, r²SCAN single point, 4 runs (11 atoms): from 20 s (108 k-points, light settings) to 79 s (36 k-points, spin-polarised) on 4 vCPUs (AMD EPYC), summing to 2.7 min.", "Our DFT code, r²SCAN single point, 24 runs (11 atoms): from 15 s (240 k-points) to 61 s (240 k-points, spin-polarised) on 16 vCPUs (AMD EPYC), summing to 13 min.", "Our DFT code, r²SCAN relaxation, 6 runs (11 atoms): from 17 s (108 k-points, 4 steps) to 81 s (108 k-points, spin-polarised, 7 steps) on 16 vCPUs (AMD EPYC), summing to 4.2 min.", "Our DFT code, r²SCAN single point with band energies (11 atoms, 240 k-points, bands at 177 k-points, spin-polarised): 88 s on 16 vCPUs (AMD EPYC).", "Our DFT code, r²SCAN single point with density of states (11 atoms, 80 k-points, 640-point k-mesh for the density of states, spin-polarised): 59 s on 16 vCPUs (AMD EPYC).", "Our DFT code, r²SCAN+SOC single point with density of states (11 atoms, 80 k-points, 640-point k-mesh for the density of states): 4.7 min on 16 vCPUs (AMD EPYC).", "Together these used 6.7 vCPU-hours."]}}